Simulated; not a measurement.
{"formula": "Ge3Sb2O9", "space_group": "P6_3/m", "property": "point defect", "of": {"defect": "Sn on Sb's site"}, "method": {"name": "HSE06 supercell at one k-point, with the atoms held where r²SCAN+rVV10 left them after a search in PBEsol, and corrected for its size", "program": "VASP 6.6.1, with our DFT code for the band gap and the permittivities, and pydefect 0.10.1 for the correction"}, "notes": ["Charges from +1 to −1 were calculated, in a supercell of 84 atoms whose images lie 9.5 Å apart. There, at one mean-value k-point, away from Γ, VASP relaxed eight defect structures with PBEsol, and then, with r²SCAN+rVV10, the best at each charge that the defect held. A relaxation stops, often at its first step in the second functional, once it is predicted to gain under 4 meV more in the first or 8 meV in the second, and that gain is counted. One that runs out of steps may have up to 50 meV left. The size correction (after Kumagai and Oba) uses a static permittivity of 6.8 to 9.0 by axis.", "Only the nearest neighbours are listed, so longer bonds may be left out.", "The remaining notes are on the crystal's structure and ground state.", "The gap in r²SCAN+rVV10 is typically 20 to 30% too narrow, by our tests."], "caution": "Some of these results are doubtful; see the notes after them.", "structure": {"cell": {"a": 7.061, "c": 9.54}, "sites": [["Ge", "6h", 0.0815, 0.29, 0.25], ["Sb", "4f", "1/3", "2/3", 0.5184], ["O", "6h", 0.2649, 0.1917, 0.25], ["O", "12i", 0.0976, 0.433, 0.0985]], "relaxed_in": "r²SCAN+rVV10", "starting_structure": "a measured one from the Crystallography Open Database"}, "values": {"host_band_gap_eV": 4.47, "stable_charges": [1, 0, -1], "transition_levels": [{"charges": "+1/0", "above_valence_band_eV": 1.01, "below_conduction_band_eV": 3.47}, {"charges": "0/-1", "above_valence_band_eV": 1.75, "below_conduction_band_eV": 2.72}]}, "ground_state": {"method": "r²SCAN+rVV10", "program": "our DFT code", "energy_above_hull_meV_per_atom": 54, "magnetic_order": "none"}, "notes_on_the_results": {"notes": ["VASP then ran HSE06 on three of the defect's structures and on the perfect cell, with the atoms held. Those are the states that were stable in r²SCAN or might become so, and the hybrid hasn't tested any other charge. The valence-band top is the perfect cell's highest level, moved by r²SCAN's step from its k-point to the true top, and the gap of 4.5 eV is HSE06's by our DFT code. These values leave out spin–orbit coupling, which narrows the ground state's gap by 0.02 eV.", "As the Fermi level rises through the gap, the defect's charge goes from +1 to 0, then −1. (+1/0) lies 1.01 eV above the valence-band top and 3.47 eV below the conduction-band bottom. (0/−1) lies 1.75 eV above the valence-band top and 2.72 eV below the conduction-band bottom.", "Counting from the valence-band top, the study from r²SCAN+rVV10's energies, in the same gap, has (+1/0) at 1.03 eV; (0/−1) at 1.82 eV.", "At a charge of −1, it has 3 O at 2.16 Å, where Sb had 3 O at 2.00 Å. At a charge of 0, with one unpaired electron and 54% of the atoms' spin on one Sn, it has 3 O at 2.07 Å, where Sb had 3 O at 2.00 Å. At a charge of +1, it has 6 O at 2.01 to 2.41 Å, where Sb had 3 O at 2.00 Å, and 8 O atoms have moved 0.5 to 0.7 Å off their sites.", "At a charge of +1 at least one starting structure didn't settle, or rearranged the whole cell, and is left out.", "HSE06 often makes so wide a gap too narrow, by a few tenths of an eV or, in the widest, by over 2 eV, so levels may lie further from one edge or both than is given, and one just inside the true gap may be missed."], "on_the_method": {"known_error": "Twenty donors' levels were 0.13 eV from measured ones on average, but the eight deeper than 0.1 eV were 0.3 off and the worst 1.2."}}, "run_times": {"this_property": ["Our DFT code, r²SCAN single point (28 atoms, 48 k-points): 13 s on 4 vCPUs (AMD EPYC).", "Our DFT code, r²SCAN single point (28 atoms, 108 k-points): 10 s on 16 vCPUs (AMD EPYC).", "Our DFT code, r²SCAN single point with band energies, 3 runs (28 atoms, 48 k-points): from 8 s (bands at 14 k-points) to 14 s (bands at 39 k-points) on 16 vCPUs (AMD EPYC), summing to 31 s.", "Our DFT code, HSE06 single point with band energies (28 atoms, 18 k-points, bands at 1 k-point): 85 s on 16 vCPUs (Intel Xeon).", "Our DFT code, r²SCAN single point with band energies (28 atoms, 48 k-points, bands at 4 k-points): 11 s on 4 vCPUs (AMD EPYC).", "Our DFT code, r²SCAN DFPT Γ-point phonons, permittivity and Born charges with their ground state (28 atoms, 48 k-points, further k-points of its own for the field's response): 7 s on one H100 GPU.", "pydefect, finite-size charge corrections, 9 runs: 2 to 4 s each on 4 vCPUs (AMD EPYC), summing to 24 s.", "Its runs, timed or not, include those on the perfect crystal, and the semilocal search for the defect's structures."]}}